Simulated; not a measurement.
{"film": "amorphous In–Zn oxide (In:Zn = 1:3)", "defect": "an oxygen vacancy", "method": "Plane-wave PAW DFT in VASP 6.6.1, with the potentials In_d, Ga_d_GW, Zn, O and H, at 450 eV, in a periodic amorphous cell of about 72 metal atoms, made self-consistent at the one k-point (¼, ¼, ¼). Each run begins with a rough one in PBEsol, which in a charged cell gives a BRMIX warning, as it starts from neutral atoms. Every run is a single point at a structure that r²SCAN relaxed in our DFT code, in a cell that a learned potential had quenched. A defect's structure is a minimum from a search about one site. It needn't be the lowest there, nor its charge the stable one. The cell has one defect for about 100 O, and a uniform background cancels any charge. Its O are matched to the perfect film's by the least movement, which also names any vacant site, and a distance from the defect is from the nearest of that site and its H. r²SCAN and LAK are meta-GGAs, and HSE06 is a screened hybrid. A hyperfine coupling, as ESR or ENDOR sees it, is between the cell's one unpaired electron and a nucleus, with the atoms at rest, scalar relativity and no spin–orbit coupling. It has an isotropic (Fermi contact) part and a dipolar one, and its principal values include both. The core's polarisation is included for O, and left out for the metals. The nuclear g-factors are 5.586 for ¹H, −0.758 for ¹⁷O, 1.231 for ¹¹⁵In, 1.344 for ⁶⁹Ga and 0.350 for ⁶⁷Zn, from PySCF's table. An atom's spin is that within its own sphere, so the atoms' spins add up to less than one, and H's small sphere holds only about 37% of a neutral H atom's. The spread is the share of the atoms over which the spin lies, by the participation ratio of their spins' sizes. The pattern's standard deviation is that in field of all the ESR lines together, resolved splittings included, from the couplings of all the cell's In, Ga and H, taken as those isotopes, over all directions, at a g of 2 and in a much greater field. It isn't one line's width, and where one nucleus gives most of it, ESR may see separate lines. In, Ga and Zn count as bonded to O within 2.65, 2.35 and 2.5 Å, and to H within 2.45, 2.2 and 2.25, and H to O within 1.3.", "film's_making": "The film is modelled by 7 cubic, periodic and stoichiometric cells of 153 atoms, with no surface and no hydrogen of their own. A learned potential cooled each from a melt, at 30 K/ps from 1,900 to 700 K, at no pressure. Most compositions were cooled more slowly, but those like this one then tend to crystallise. 3 more of this film's cells were dropped for beginning to crystallise. r²SCAN relaxed the cells to zero pressure, though a cube keeps a shear stress of about 1 GPa, and aged them: it put a vacancy (neutral, and +2) or a proton at each O, or a hydride beside each metal atom, relaxed, undid that and relaxed again, and kept any form that was over 0.04 eV lower with no O–O or metal–metal bond. A wider search can still find lower ones. A sputtered or ALD film isn't made so, and its structure may differ.", "known_errors": "Such a form is almost never the stable one, and many sites have none. Of about 2,100, 99% lay over the mean of the two neighbouring charges in HSE06, and a neutral H atom by 1.7 to 3.2 eV. In eight small radicals in r²SCAN, each element's largest principal values were on average within 3% of those of PySCF with all electrons. In another, whose spin lies in a p orbital of O, r²SCAN's isotropic part there was 50% too large, and HSE06's 4%. At a Zn with spin in its d shell, the core's term that is left out can exceed the isotropic coupling. In six defects' cells in r²SCAN, four k-points moved the largest isotropic coupling by at most 3%, though in three the gap closed, so a larger cell, which wasn't tried, might not hold the electron so. LAK's and HSE06's values are at r²SCAN's structure, and would differ at their own. No second code has repeated a film.", "lab_check": "Against the largest principal values at ten nuclei, of interstitial Zn in ZnSe, H in CaF₂, muonium in MgO and the radicals ZnH, GaO and InO, HSE06's median miss was 5%, with eight within 30%, which passes our bars of 15% and three quarters. r²SCAN's was 5%, and LAK's 6%. But the only Ga and In among them, in GaO and InO, were 46 and 68% too small in HSE06, 30 and 44% in r²SCAN, and 10 and 12% in LAK. We found no measured coupling of a vacancy, or in a film.", "series": "Hyperfine couplings: oxygen vacancies in amorphous In–Zn oxide (In:Zn = 1:3)", "cell": {"name": "cell 5, site 93", "atoms_with_no_defect": "In18 Zn54 O81", "side_Å": 12.4, "film's_density_g/cm³": 6.03}, "charge": "+1", "metals_about_the_vacant_site_in_the_perfect_film": "In2Zn", "atoms_within_4_Å_of_the_defect_or_described_below,_by_their_numbers_in_this_cell,_xyz_in_Å": "the vacant site: 0.00 0.00 0.00; Zn 30: -1.45 -0.85 0.49; In 0: -0.20 0.24 -2.15; In 7: 1.94 0.81 0.99; O 113: -1.92 0.99 0.99; O 132: -0.20 -2.11 1.49; O 121: 2.64 0.46 -0.89; O 82: -1.64 -2.06 -1.02; O 86: -1.17 2.21 -1.59; O 115: 1.49 2.79 0.10; Zn 41: -0.95 1.82 2.47; Zn 52: 2.38 -1.50 -1.64; O 79: 1.03 1.64 2.62; Zn 34: -0.36 3.37 -0.25; Zn 21: -2.83 1.92 -0.55; O 103: 1.69 -2.97 -0.66; O 80: 1.10 -1.23 -3.12; Zn 51: 1.54 -1.99 2.49; In 11: -0.30 -3.57 -0.25; Zn 69: 2.26 2.25 -1.72; O 94: 3.08 -0.66 1.99; O 140: 1.07 1.65 -3.22; O 120: -1.69 -0.29 3.38; Zn 20: -3.23 0.13 2.18; O 131: -3.59 -1.36 0.96; In 2: -3.54 -2.98 -0.85", "about_this_form": ["In r²SCAN this form's highest filled level lies over the conduction edge or within 0.6 eV of it, so in a larger cell the band may take its electrons."], "electrons": "one more than O²⁻, OH⁻, H⁻ and H₂ need", "energy_over_the_mean_of_the_two_neighbouring_charges'_forms_in_HSE06_in_dft,_which_is_positive_if_this_form_is_never_the_stable_one_eV": 0.4, "spin's_spread": {"r²SCAN": 0.063, "LAK": 0.053, "HSE06": 0.045}, "atom_with_the_most_spin_in_its_sphere": {"r²SCAN": "In 0", "LAK": "In 0", "HSE06": "In 0"}, "nuclei,_which_are_any_H_and_the_atoms_with_the_most_spin_or_contact_density": [{"nucleus": "¹¹⁵In of atom 0", "neighbours": "O at 2.11, 2.18, 2.19 and 2.27 Å; nearest metal Zn at 3.01 Å", "from_the_defect_Å": 2.17, "in_the_perfect_film": "O at 2.06, 2.13, 2.13, 2.22 and 2.28 Å; nearest metal Zn at 2.99 Å", "moved_from_there_Å": 0.17, "spin_in_s,_p_and_d": {"r²SCAN": "0.111 0.066 0.002", "LAK": "0.125 0.077 -0.001", "HSE06": "0.136 0.069 0.004"}, "isotropic_coupling_MHz": {"r²SCAN": 3459, "LAK": 3696, "HSE06": 3872}, "principal_values_MHz": {"r²SCAN": [3390, 3395, 3592], "LAK": [3616, 3626, 3848], "HSE06": [3793, 3802, 4021]}}, {"nucleus": "¹⁷O of atom 86", "neighbours_(and_how_many_O_each_metal_has)": "Zn at 1.95 Å (4 O), Zn at 1.98 Å (4 O), Zn at 2.02 Å (4 O), In at 2.27 Å (4 O)", "from_the_defect_Å": 2.96, "in_the_perfect_film": "Zn at 1.95 Å (4 O), Zn at 1.97 Å (4 O), Zn at 2.01 Å (4 O), In at 2.28 Å (5 O)", "moved_from_there_Å": 0.1, "spin_in_s,_p_and_d": {"r²SCAN": "0.007 0.059 0.000", "LAK": "0.007 0.062 0.000", "HSE06": "0.008 0.061 0.000"}, "isotropic_coupling_MHz": {"r²SCAN": -62.0, "LAK": -64.9, "HSE06": -67.2}, "principal_values_MHz": {"r²SCAN": [-50.6, -51.0, -84.4], "LAK": [-53.6, -54.1, -87.1], "HSE06": [-55.1, -55.2, -91.5]}}, {"nucleus": "¹⁷O of atom 80", "neighbours_(and_how_many_O_each_metal_has)": "Zn at 1.97 Å (4 O), Zn at 2.03 Å (4 O), Zn at 2.15 Å (4 O), In at 2.19 Å (4 O)", "from_the_defect_Å": 3.52, "in_the_perfect_film": "Zn at 1.96 Å (4 O), Zn at 2.01 Å (4 O), Zn at 2.09 Å (4 O), In at 2.22 Å (5 O)", "moved_from_there_Å": 0.09, "spin_in_s,_p_and_d": {"r²SCAN": "0.005 0.054 0.000", "LAK": "0.005 0.058 0.000", "HSE06": "0.005 0.057 0.000"}, "isotropic_coupling_MHz": {"r²SCAN": -41.4, "LAK": -43.0, "HSE06": -43.7}, "principal_values_MHz": {"r²SCAN": [-30.8, -31.2, -62.1], "LAK": [-32.7, -33.0, -63.4], "HSE06": [-32.4, -32.5, -66.3]}}, {"nucleus": "⁶⁷Zn of atom 30", "neighbours": "O at 1.95, 1.96, 2.04 and 2.25 Å; nearest metal Zn at 2.64 Å", "from_the_defect_Å": 1.75, "in_the_perfect_film": "O at 1.93, 2.09, 2.10, 2.12 and 2.22 Å; nearest metal Zn at 2.68 Å", "moved_from_there_Å": 0.39, "spin_in_s,_p_and_d": {"r²SCAN": "0.003 0.007 0.013", "LAK": "0.001 0.006 0.014", "HSE06": "0.004 0.008 0.011"}, "isotropic_coupling_MHz": {"r²SCAN": 11.1, "LAK": 3.7, "HSE06": 14.4}, "principal_values_MHz": {"r²SCAN": [6.7, 10.3, 16.4], "LAK": [-1.2, 2.5, 9.8], "HSE06": [10.1, 13.3, 19.9]}}, {"nucleus": "¹¹⁵In of atom 7", "neighbours": "O at 2.04, 2.04, 2.11 and 2.22 Å; nearest metal Zn at 2.96 Å", "from_the_defect_Å": 2.32, "in_the_perfect_film": "O at 2.06, 2.08, 2.10, 2.18 and 2.30 Å; nearest metal Zn at 3.04 Å", "moved_from_there_Å": 0.23, "spin_in_s,_p_and_d": {"r²SCAN": "0.005 0.005 0.004", "LAK": "0.003 0.005 0.004", "HSE06": "0.006 0.006 0.004"}, "isotropic_coupling_MHz": {"r²SCAN": 160, "LAK": 103, "HSE06": 155}, "principal_values_MHz": {"r²SCAN": [151, 152, 177], "LAK": [93, 93, 121], "HSE06": [144, 145, 175]}}, {"nucleus": "¹¹⁵In of atom 2", "neighbours": "O at 2.07, 2.11, 2.11, 2.14 and 2.44 Å; nearest metal Zn at 2.93 Å", "from_the_defect_Å": 4.7, "in_the_perfect_film": "O at 2.10, 2.12, 2.12, 2.13, 2.37 and 2.52 Å; nearest metal Zn at 2.88 Å", "moved_from_there_Å": 0.28, "spin_in_s,_p_and_d": {"r²SCAN": "0.006 0.004 0.000", "LAK": "0.006 0.004 0.000", "HSE06": "0.007 0.004 0.000"}, "isotropic_coupling_MHz": {"r²SCAN": 195, "LAK": 173, "HSE06": 186}, "principal_values_MHz": {"r²SCAN": [191, 191, 203], "LAK": [169, 169, 181], "HSE06": [182, 182, 195]}}, {"nucleus": "¹¹⁵In of atom 11", "neighbours": "O at 2.12, 2.16, 2.21, 2.23, 2.28 and 2.28 Å; nearest metal Zn at 3.05 Å", "from_the_defect_Å": 3.59, "in_the_perfect_film": "O at 2.12, 2.16, 2.19, 2.20, 2.24 and 2.37 Å; nearest metal Zn at 2.97 Å", "moved_from_there_Å": 0.16, "spin_in_s,_p_and_d": {"r²SCAN": "0.002 0.000 0.000", "LAK": "0.002 0.000 0.000", "HSE06": "0.002 0.000 0.000"}, "isotropic_coupling_MHz": {"r²SCAN": 58.0, "LAK": 41.6, "HSE06": 55.4}, "principal_values_MHz": {"r²SCAN": [57.4, 57.6, 59.1], "LAK": [41.0, 41.2, 42.5], "HSE06": [54.6, 54.8, 56.7]}}], "ESR_pattern's_standard_deviation_mT": {"whole": {"r²SCAN": 356.2, "LAK": 380.1, "HSE06": 398.3}, "without_the_nucleus_that_adds_most": {"r²SCAN": 28.0, "LAK": 22.0, "HSE06": 26.3}}, "run_times": ["r²SCAN single point with spin, and hyperfine couplings, in VASP (152 atoms): 1,612 s on 16 vCPUs (AMD EPYC).", "LAK single point with spin, and hyperfine couplings, in VASP (152 atoms): 1,618 s on 16 vCPUs (AMD EPYC).", "HSE06 single point with spin, and hyperfine couplings, in VASP (152 atoms): 2,421 s on 32 vCPUs (AMD EPYC)."]}